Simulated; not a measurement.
{"formula": "HgSn3SbAs", "space_group": "P2_1/m", "property": "Bader charges", "method": {"name": "r²SCAN+rVV10, with Bader's analysis of the density", "program": "our DFT code", "known_error": "In our tests on over 100 crystals, our DFT code's and VASP's mean charges of an element differed by 0.01 e in the median, and by about 0.3 e at most, in perchlorates, where our DFT code's match a calculation with all the electrons."}, "notes": ["Sites are numbered by element in the order of the structure's list, and are given only where an element's atoms differ by 0.05 e or more.", "A Bader charge is not an oxidation state: in a salt it's usually smaller, and in an alloy it also counts how the atoms share the space.", "Our own script averages the atoms' charges, and gives any maximum of the density on a bond between two like atoms of a non-metal or metalloid to those atoms.", "Electrons between the atoms, as in an electride, count as an atom's unless the density has a maximum there.", "The values leave out spin–orbit coupling."], "values": {"mean_charges_e": {"Hg": -0.34, "Sn": 0.41, "Sb": -0.14, "As": -0.77}, "charges_of_unlike_sites_e": {"Sn1": 0.53, "Sn2": 0.51, "Sn3": 0.21}, "mean_basin_volumes_Å3": {"Hg": 28.1, "Sn": 25.1, "Sb": 28.7, "As": 26.2}}, "structure": {"cell": {"a": 8.668, "b": 4.124, "c": 8.879, "beta": 93.54}, "sites": [["Hg", "2e", 0.1204, 0.25, 0.1598], ["Sn", "2e", 0.1469, 0.25, 0.8332], ["Sn", "2e", 0.615, 0.25, 0.8457], ["Sn", "2e", 0.6255, 0.25, 0.4911], ["Sb", "2e", 0.13, 0.25, 0.4922], ["As", "2e", 0.6186, 0.25, 0.1634]], "relaxed_in": "r²SCAN+rVV10", "starting_structure": "a calculated one from the Alexandria database"}, "ground_state": {"method": "r²SCAN+rVV10", "program": "our DFT code", "energy_above_hull_meV_per_atom": 69, "magnetic_order": "none"}, "run_times": {"this_property": ["Our DFT code, r²SCAN+rVV10 single point with Bader charges (12 atoms, 300 k-points): 22 s on 16 vCPUs (AMD EPYC)."]}}